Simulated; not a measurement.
{"formula": "C5H7ClNO4PZn", "space_group": "P2_1/c", "property": "effective masses", "method": {"name": "r²SCAN+rVV10 without spin–orbit coupling or phonons, as the bare bands' conductivity masses, averaged over each edge's carriers at 300 K", "program": "The DFT code and BoltzTraP2 26.3.1"}, "notes": ["The layers lie in the bc plane.", "A carrier's mass is the harmonic mean over directions.", "The distance to the next band is the least at one k-point, among the states within 0.1 eV of the edge.", "A density-of-states mass gives the effective density of states at 300 K, and can lie under the conductivity mass where a band isn't parabolic.", "Values are capped at 50 mₑ. A heavier mass is only rough, and the interpolation's noise can make it far too light.", "Coordinates of k are in the reciprocal axes of the conventional cell.", "The remaining notes are on the crystal's structure and ground state.", "The gap in r²SCAN+rVV10 is typically 20 to 30% too narrow, by our tests."], "caution": "Some of these results are doubtful; see the notes after them.", "values": {"electron_mass_mₑ": 29, "electron_masses_by_direction_mₑ": {"along b": 16, "at 6° from c": 28, "at 6° from the normal to the bc plane": "over 50"}, "electron_mass_within_layers_mₑ": 21, "electron_density_of_states_mass_mₑ": 15, "effective_density_of_conduction_states_at_300_K_per_cm3": 1.5e+21, "conduction_bottom_at": "near k = (0.5, 0.33, 0)", "distance_to_the_next_conduction_band_eV": 0.0, "hole_mass_mₑ": 9.2, "hole_masses_by_direction_mₑ": {"along b": 6.1, "along a": 6.5, "normal to the ab plane": "over 50"}, "hole_mass_within_layers_mₑ": 11, "hole_density_of_states_mass_mₑ": 11, "effective_density_of_valence_states_at_300_K_per_cm3": 9.2e+20, "valence_top_at": "zone-boundary point k = (0.5, 0.5, −0.5)", "distance_to_the_next_valence_band_eV": 0.0}, "structure": {"cell": {"a": 11.105, "b": 9.323, "c": 8.667, "beta": 107.94}, "sites": [["N", "4e", 0.233, 0.0823, 0.0188], ["H", "4e", 0.0126, 0.2524, 0.1352], ["H", "4e", 0.0256, 0.0221, 0.2895], ["H", "4e", 0.1584, 0.2145, 0.4676], ["H", "4e", 0.178, 0.6674, 0.762], ["H", "4e", 0.2919, 0.1003, 0.9476], ["H", "4e", 0.3061, 0.6214, 0.5738], ["H", "4e", 0.4396, 0.7142, 0.3463], ["Zn", "4e", 0.3638, 0.0202, 0.6529], ["C", "4e", 0.0772, 0.1675, 0.1281], ["C", "4e", 0.0846, 0.039, 0.212], ["C", "4e", 0.1548, 0.1877, 0.0327], ["C", "4e", 0.1681, 0.567, 0.6969], ["C", "4e", 0.2413, 0.5436, 0.5965], ["P", "4e", 0.4616, 0.2142, 0.4118], ["O", "4e", 0.3663, 0.1265, 0.4651], ["O", "4e", 0.4018, 0.1415, 0.8456], ["O", "4e", 0.4163, 0.7582, 0.4383], ["O", "4e", 0.489, 0.6355, 0.212], ["Cl", "4e", 0.1709, 0.5677, 0.1206]], "relaxed_in": "r²SCAN+rVV10", "starting_structure": "a measured one from the Crystallography Open Database"}, "ground_state": {"method": "r²SCAN+rVV10", "program": "dft", "energy_above_hull_meV_per_atom": 125, "magnetic_order": "none"}, "notes_on_the_results": {"notes": ["Electrons, whose edge lies at a point near k = (0.5, 0.33, 0): 16.4 mₑ along b, 28.4 at 6° from c and 150 at 6° from the normal to the bc plane, with a harmonic mean of 29.2. Within the layers the mass runs from 16.4 mₑ along b to 28.6 along c, with a harmonic mean of 20.9. Their density-of-states mass, with all bands and valleys, is 15.2 mₑ. At the edge's own wavevector, the next band lies 0.03 eV higher. Among the states within 0.1 eV of the edge, that vertical distance falls to zero.", "Holes, whose edge lies at the zone-boundary point k = (0.5, 0.5, −0.5): 6.13 mₑ along b, 6.47 along a and 120 normal to the ab plane, with a harmonic mean of 9.20. Within the layers the mass runs from 6.13 mₑ along b to 41.8 along c, with a harmonic mean of 10.7. Their density-of-states mass, with all bands and valleys, is 11.0 mₑ. Two bands meet at the edge, to within 5 meV.", "HSE06 puts the conduction bottom near k = (0.5, 0.42, −0.03), so the electrons' masses may differ from these.", "HSE06 puts the valence top near k = (0.5, 0.42, −0.03), so the holes' masses may differ from these.", "The remaining notes are on the crystal's structure and ground state.", "Its volume ends 5% smaller than in the measured structure from which it began. The calculation leaves out thermal and zero-point expansion."], "on_the_method": {"known_error": "We have no test on bands as narrow as its electrons' and holes', whose masses depend strongly on the functional, and whose real carriers often hop as small polarons."}}, "run_times": {"this_property": ["r²SCAN+rVV10 single point with band energies, 6 runs (80 atoms, 12 k-points): from 10 s (bands at 2 k-points) to 1.8 min (bands at 320 k-points) on 16 vCPUs (AMD EPYC), summing to 5.2 min.", "BoltzTraP2, band interpolation and Boltzmann transport (80 atoms, 20 bands, 181 irreducible k-points): 7 s on 4 vCPUs (AMD EPYC).", "Together these used 83 vCPU-minutes."]}}